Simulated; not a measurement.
{"material": "amorphous Ge₂₅Se₅₅Te₂₀", "nominal_atomic_percent": {"Ge": 25.0, "Se": 55.0, "Te": 20.0}, "how_its_cells_were_made": "A learned potential (a NEP) cooled 6 melts of about 100 atoms (starting temperature 1200 K) at 0.7 K/ps, under 0.3 GPa, and another, PET-MAD, annealed them. VASP, in r²SCAN+rVV10 without spin, then relaxed each glass's atoms and volume at 0 K. The melts were cooled under a load, which was chosen to bring six trial glasses near their measured densities. So fast a quench leaves more disorder than a real glass has, and the composition may really crystallise or unmix.", "cell": "Number 4 of 6. One cell's values scatter about the glass's.", "atoms_in_the_cell": {"Ge": 25, "Se": 55, "Te": 20}, "structure": {"method": "A learned potential's quench, last relaxed in r²SCAN+rVV10 by our DFT code.", "cubic_cell_side_angstrom": 14.921, "positions_angstrom": {"Ge": [[5.28, 13.73, 13.96], [7.93, 9.42, 0.68], [14.3, 7.8, 13.06], [5.43, 11.68, 11.13], [6.22, 11.47, 7.81], [2.06, 14.21, 3.97], [10.06, 7.5, 7.28], [7.9, 1.92, 5.49], [1.99, 13.73, 0.49], [4.62, 5.09, 12.14], [14.46, 13.94, 9.58], [10.85, 11.24, 1.71], [4.52, 0.95, 1.77], [13.81, 10.38, 10.54], [4.9, 9.74, 5.0], [5.46, 3.89, 9.38], [13.1, 5.04, 7.48], [10.9, 8.35, 14.29], [0.96, 4.03, 6.47], [5.09, 7.28, 14.9], [0.91, 0.56, 6.59], [4.76, 4.45, 0.76], [7.55, 5.12, 6.63], [2.39, 13.56, 11.89], [11.38, 9.12, 9.36]], "Se": [[10.2, 3.66, 12.09], [4.35, 7.41, 12.65], [0.6, 13.55, 13.5], [6.77, 4.68, 11.2], [10.66, 9.81, 7.22], [6.77, 5.62, 0.23], [2.15, 2.32, 7.63], [3.35, 6.29, 1.25], [8.54, 11.65, 1.22], [5.57, 9.45, 0.79], [7.83, 10.16, 8.98], [1.63, 0.02, 10.11], [11.8, 13.42, 1.84], [7.96, 7.42, 6.25], [11.52, 10.97, 10.79], [3.13, 11.32, 11.62], [12.88, 14.05, 11.35], [8.43, 0.34, 3.82], [10.03, 7.18, 9.64], [0.81, 1.3, 4.32], [5.56, 13.18, 9.3], [13.63, 8.39, 9.29], [4.31, 10.15, 7.26], [6.91, 12.58, 5.84], [6.16, 9.5, 10.52], [13.68, 3.35, 5.88], [14.51, 7.61, 0.49], [3.89, 12.35, 0.35], [11.94, 10.44, 14.67], [0.8, 6.37, 11.84], [7.89, 4.11, 4.54], [12.12, 4.21, 9.48], [1.98, 5.01, 4.55], [12.02, 7.26, 12.52], [7.07, 10.61, 4.56], [0.43, 5.84, 7.91], [6.87, 12.35, 12.93], [6.09, 1.62, 9.04], [2.41, 1.14, 0.73], [4.15, 0.12, 12.37], [8.66, 8.65, 13.49], [0.06, 10.04, 12.57], [4.95, 3.07, 2.68], [13.71, 0.3, 7.71], [0.06, 11.71, 8.98], [4.42, 14.4, 3.62], [5.31, 5.18, 7.42], [6.4, 0.38, 0.41], [1.99, 13.38, 6.2], [0.74, 12.95, 2.36], [3.29, 4.34, 10.31], [3.17, 10.76, 3.69], [3.95, 3.43, 13.71], [11.64, 6.22, 6.03], [8.9, 4.16, 8.36]], "Te": [[9.28, 1.29, 11.77], [14.16, 2.93, 10.35], [8.8, 7.96, 2.68], [2.69, 7.06, 5.91], [5.09, 7.22, 4.5], [11.59, 2.93, 2.88], [0.54, 9.96, 1.02], [1.36, 8.94, 3.51], [10.74, 6.59, 1.3], [10.88, 0.16, 9.95], [14.71, 4.14, 12.72], [11.39, 9.83, 3.84], [5.64, 1.18, 6.6], [13.5, 11.45, 4.69], [13.74, 1.6, 1.69], [9.31, 1.86, 1.85], [11.0, 3.62, 14.53], [12.87, 1.58, 13.98], [9.89, 2.13, 7.18], [11.98, 13.69, 4.36]]}}, "density": {"method": "The volume that VASP's r²SCAN+rVV10 gave after the learned potential's quench.", "known_error": "It was about 4% under the measured density in 32 chalcogenide glasses and films.", "g_per_cm3": 4.35}, "thermal_conductivity": {"method": "Calculated by the harmonic theory of Allen and Feldman, in r²SCAN+rVV10 without spin, by our plane-wave PAW DFT code. That relaxed the cell's atoms again at its volume, to 0.003 eV/Å, and found its force constants by perturbation theory, at 300 eV and Γ. They were interpolated to 4×4×4 wavevectors, with the long-ranged forces of the Born charges. A mode's diffusivity sums its couplings to the others by the heat flux, and we gave that sum's delta function a Gaussian's standard deviation of 0.36 meV, which is four spacings of the lower half of the modes. The modes have Bose–Einstein statistics, and the structure is frozen at every temperature. Anharmonicity, the long free paths of sound waves, any electrons' heat and a film's interfaces are left out.", "known_error": "It usually reads low, and it failed its check on changes. For about 35 chalcogenide glasses and films at room temperature, it gave a median of about 0.75 of the measured value, and 0.6 to 1.15 for eight in ten. Most bulk selenides read about 0.7, as did Ge₂Sb₂Te₅, the best-measured film, while one laboratory's films and two Te-rich glasses mostly read high. It followed the changes among bulk Ge–Ga–Se glasses, but among like tellurides it did worse than assuming none. Other temperatures are unchecked, and many such glasses soften or crystallise below 600 K.", "at_300_k_w_per_m_k": 0.117, "along_x_y_and_z_at_300_k_w_per_m_k": [0.0977, 0.112, 0.143], "by_temperature_w_per_m_k": {"100 K": 0.105, "150 K": 0.111, "200 K": 0.115, "250 K": 0.116, "300 K": 0.117, "400 K": 0.119, "500 K": 0.119, "600 K": 0.119}}, "dielectric_response": {"method": "Perturbation theory in r²SCAN+rVV10 by our DFT code, on one shifted k-point, with the ions' part from the harmonic modes at Γ. One soft mode can dominate that part in a cell.", "known_error": "These weren't checked against measurements, and defect levels in a quenched cell's gap can inflate them. In 99 chalcogenide cells the electronic constant was a median 6% above that of a method in VASP, and the static one 9%.", "electronic_dielectric_constant": 7.11, "static_dielectric_constant": 9.61, "mean_born_charges_e": {"Ge": 2.43, "Se": -1.19, "Te": 0.22}}, "run_times": ["r²SCAN+rVV10 relaxation, perturbation theory with a field and Allen–Feldman sums in our DFT code (100 atoms): 3,236 s on 16 vCPUs (AMD EPYC)."]}